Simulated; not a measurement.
{"title": "The residual resistivity of amorphous Cu65N35", "composition, at.%": {"Cu": 65.0, "N": 35.0}, "series": ["The residual resistivity of amorphous Cu–N"], "method": "The Kubo–Greenwood formula, summed by our own script on the levels and velocities of plane-wave PAW DFT in VASP 6.6.1, in r²SCAN, PBEsol and LDA, all on structures that PBEsol relaxed at 520 eV on 2×2×2 k-points. Each method has one self-consistent run on each cell, on 8 other inequivalent k-points, at 400 eV, with a Gaussian smearing of 0.1 eV and the PBE PAW datasets N and Cu. The runs have no spin, and no moments were tried. A periodic cell conducts perfectly by itself, so each one's conductivity, as a mean over directions, was summed with an added scattering rate η of 0.1 to 0.5 eV (a Lorentzian's half width), and fitted to 1/(ρ + aη) + cη. The result is the cells' mean ρ, and the extrapolation is our own. The atoms are at rest, so it leaves out phonons, as well as grain boundaries, surfaces, spin–orbit coupling and localisation beyond the cell.", "structures found by": "Three glasses of 140 atoms in a cube were quenched on the learned potential PET-MAD-XS, which has no spin, with every mass set to 40 u. Each random packing was held at 4200 K for 4 ps, cooled to 1260 K at a fixed volume, in 20 ps, and then further at zero pressure. The learned potential PET-MAD relaxed its atoms, and PBEsol then relaxed those and its volume. That is a far faster quench than any real one, and a deposited film may be less dense, differently ordered, partly crystalline or of several phases.", "our tests": "We haven't tested the size of the glass's cell, or the speed of its quench.", "lab check": "This method missed its lab check on glasses. r²SCAN (or PBEsol, for one with moments) was off by a factor of 1.5 on average, where our limit for passing is 1.35, against the measured resistivities of 14 amorphous alloys of transition metals with Si, Al or N. It was too low for 12 of them, and sevenfold too low for the richest in Si. It also put two of Ti with Si in the wrong order, among three pairs that differ only in composition. All were of two elements, only one had N, and none had Cu, Ru, Rh, Ir, B, C, O or two transition metals.", "doubts": ["Some of these results are doubtful; see the notes after them."], "results": {"r²SCAN": {"the residual resistivity, in µΩ·cm": 845, "the same from each cell alone, µΩ·cm": [826, 952, 759], "the same from η of 0.2 to 0.6 eV, µΩ·cm": 801, "states at the Fermi level, per eV and atom": 0.19}, "PBEsol": {"the residual resistivity, in µΩ·cm": 771, "the same from each cell alone, µΩ·cm": [765, 857, 690], "the same from η of 0.2 to 0.6 eV, µΩ·cm": 726, "states at the Fermi level, per eV and atom": 0.21}, "LDA": {"the residual resistivity, in µΩ·cm": 777, "the same from each cell alone, µΩ·cm": [768, 861, 702], "the same from η of 0.2 to 0.6 eV, µΩ·cm": 733, "states at the Fermi level, per eV and atom": 0.21}}, "the methods' range, as % of their mean": 9, "each element's rough share of the states at the Fermi level within the atoms' spheres, in r²SCAN, %": {"Cu": 82, "N": 18}, "the relaxed cells, in PBEsol": {"density, g/cm³": 5.8, "shortest and typical distance from an atom of the first element to the nearest of the second, Å": {"N–N": [1.11, 1.69], "N–Cu": [1.77, 1.9], "Cu–Cu": [2.3, 2.43]}}, "the first cell": {"vectors, Å": [[12.281, 0.0, 0.0], [0.0, 12.281, 0.0], [0.0, 0.0, 12.281]], "atoms, Å": [["N", 1.56, 8.54, 3.66], ["N", 2.01, 10.48, 8.8], ["N", 6.09, 8.76, 10.62], ["N", 5.82, 11.74, 8.17], ["N", 1.8, 8.1, 7.09], ["N", 10.67, 2.91, 10.19], ["N", 11.17, 9.7, 8.16], ["N", 5.13, 0.31, 11.73], ["N", 11.16, 9.91, 2.23], ["N", 7.68, 10.36, 0.83], ["N", 11.47, 12.02, 5.33], ["N", 6.43, 5.43, 8.64], ["N", 2.49, 1.1, 7.99], ["N", 10.46, 6.55, 9.65], ["N", 2.71, 6.63, 9.8], ["N", 5.71, 5.11, 0.49], ["N", 2.58, 8.38, 4.06], ["N", 4.94, 2.76, 7.77], ["N", 5.02, 11.9, 7.4], ["N", 4.72, 9.17, 6.69], ["N", 4.95, 11.68, 4.27], ["N", 4.89, 2.77, 8.98], ["N", 2.28, 10.79, 5.88], ["N", 7.99, 0.33, 3.98], ["N", 3.26, 4.55, 4.75], ["N", 4.27, 8.36, 1.73], ["N", 2.02, 8.99, 11.44], ["N", 6.3, 6.59, 3.87], ["N", 5.06, 2.78, 6.62], ["N", 3.14, 9.02, 11.55], ["N", 8.13, 2.1, 7.4], ["N", 3.09, 10.51, 9.07], ["N", 5.2, 8.89, 5.72], ["N", 2.64, 7.37, 7.0], ["N", 5.64, 5.93, 8.03], ["N", 1.71, 3.46, 10.59], ["N", 5.58, 8.71, 9.62], ["N", 2.03, 11.41, 1.06], ["N", 5.03, 2.12, 2.63], ["N", 8.09, 9.28, 5.66], ["N", 2.37, 1.67, 7.04], ["N", 8.68, 5.67, 6.44], ["N", 5.09, 9.05, 2.05], ["N", 0.2, 0.1, 10.26], ["N", 3.72, 6.33, 10.15], ["N", 4.18, 11.21, 3.62], ["N", 1.99, 11.77, 5.42], ["N", 0.7, 4.94, 7.38], ["N", 2.09, 5.41, 1.37], ["Cu", 7.4, 2.13, 9.17], ["Cu", 11.4, 0.77, 8.81], ["Cu", 0.1, 5.49, 3.86], ["Cu", 0.16, 9.2, 11.44], ["Cu", 11.42, 11.02, 3.71], ["Cu", 6.59, 3.67, 11.69], ["Cu", 12.12, 3.69, 11.34], ["Cu", 11.19, 8.23, 6.92], ["Cu", 9.34, 1.48, 2.82], ["Cu", 5.08, 1.47, 10.32], ["Cu", 0.05, 10.74, 9.26], ["Cu", 3.94, 5.37, 0.98], ["Cu", 11.82, 1.94, 2.94], ["Cu", 11.94, 5.95, 6.15], ["Cu", 7.14, 1.13, 11.43], ["Cu", 5.48, 1.31, 1.0], ["Cu", 8.42, 10.42, 7.09], ["Cu", 9.45, 6.09, 8.07], ["Cu", 10.94, 11.24, 11.32], ["Cu", 9.95, 9.03, 11.47], ["Cu", 9.0, 7.22, 0.9], ["Cu", 7.77, 11.78, 2.21], ["Cu", 7.83, 1.5, 5.61], ["Cu", 9.7, 0.12, 4.84], ["Cu", 6.77, 8.29, 4.68], ["Cu", 7.43, 11.67, 9.08], ["Cu", 7.52, 8.7, 11.93], ["Cu", 7.85, 10.76, 4.53], ["Cu", 12.24, 3.31, 4.95], ["Cu", 10.86, 5.09, 0.68], ["Cu", 11.33, 0.22, 1.32], ["Cu", 3.26, 1.99, 1.77], ["Cu", 2.51, 5.05, 3.14], ["Cu", 9.75, 2.6, 8.51], ["Cu", 9.72, 10.64, 9.11], ["Cu", 9.64, 10.47, 1.2], ["Cu", 9.89, 5.29, 4.92], ["Cu", 8.81, 7.53, 5.99], ["Cu", 11.89, 6.0, 8.53], ["Cu", 6.19, 3.43, 5.25], ["Cu", 7.25, 5.69, 5.21], ["Cu", 6.61, 1.52, 3.39], ["Cu", 0.52, 10.48, 1.57], ["Cu", 10.92, 8.34, 9.37], ["Cu", 0.72, 0.73, 4.62], ["Cu", 3.39, 3.2, 10.0], ["Cu", 10.51, 3.96, 3.01], ["Cu", 11.28, 6.9, 11.43], ["Cu", 1.77, 2.68, 3.52], ["Cu", 1.49, 0.41, 2.32], ["Cu", 8.22, 6.99, 3.31], ["Cu", 8.39, 3.84, 6.72], ["Cu", 7.93, 2.67, 1.21], ["Cu", 9.97, 2.71, 5.06], ["Cu", 10.48, 2.71, 0.96], ["Cu", 9.15, 0.41, 7.53], ["Cu", 8.09, 3.56, 3.83], ["Cu", 1.02, 11.95, 11.89], ["Cu", 5.65, 3.66, 1.74], ["Cu", 8.57, 4.98, 2.0], ["Cu", 10.3, 4.73, 10.09], ["Cu", 9.21, 0.54, 10.08], ["Cu", 7.78, 4.69, 9.72], ["Cu", 11.66, 3.53, 7.28], ["Cu", 8.92, 2.72, 11.07], ["Cu", 8.44, 10.97, 11.32], ["Cu", 10.54, 6.41, 2.61], ["Cu", 11.02, 7.5, 4.65], ["Cu", 11.17, 11.03, 6.88], ["Cu", 4.14, 3.2, 3.82], ["Cu", 6.92, 6.31, 12.0], ["Cu", 11.4, 8.31, 1.15], ["Cu", 0.48, 4.11, 1.88], ["Cu", 6.24, 5.99, 2.11], ["Cu", 6.27, 11.34, 0.13], ["Cu", 8.84, 6.94, 10.66], ["Cu", 9.98, 9.64, 5.22], ["Cu", 1.21, 4.17, 8.97], ["Cu", 7.46, 9.12, 2.29], ["Cu", 0.79, 2.03, 0.69], ["Cu", 1.88, 4.71, 5.94], ["Cu", 3.52, 12.16, 0.3], ["Cu", 0.6, 6.45, 0.93], ["Cu", 1.23, 1.67, 10.41], ["Cu", 2.03, 4.24, 12.23], ["Cu", 9.81, 8.75, 2.95], ["Cu", 11.18, 1.37, 11.29], ["Cu", 4.82, 5.53, 4.33], ["Cu", 9.19, 0.67, 0.37], ["Cu", 11.31, 1.3, 6.46], ["Cu", 8.76, 4.86, 11.97]]}, "notes_on_the_results": {"doubts": ["In r²SCAN, PBEsol and LDA the cells have so few levels near the Fermi level that the extrapolation is doubtful.", "Above about 300 µΩ·cm, localisation and the functionals' too small gaps matter, so the true value may be far higher.", "Up to 30 of a cell's light atoms ended within 1.6 Å of another, and so are bonded to each other.", "Over a quarter of a cell's N has paired, some as closely as in N₂, so it is partly a metal with trapped molecules.", "Its elements have begun to part, on the scale of the whole cell, so the value may depend on the cell's size.", "A relaxation stopped early, with forces of up to 0.40 eV/Å and pressures of up to 0.2 GPa."]}, "run_times": ["melting and quenching, on the learned potential PET-MAD-XS, 3 runs (140 atoms): 754 to 1,640 s each on 4 vCPUs (AMD EPYC, Intel Xeon).", "relaxations with the learned potential PET-MAD, and not DFT, 3 runs (140 atoms): 34 to 79 s each on 4 vCPUs (AMD EPYC, Intel Xeon).", "PBEsol relaxation, in VASP, 12 runs (140 atoms): 1,902 to 4,614 s each on 32 vCPUs (AMD EPYC, Intel Xeon).", "r²SCAN single point with optical matrix elements, in VASP, 3 runs (140 atoms): 1,564 to 1,922 s each on 32 vCPUs (AMD EPYC, Intel Xeon).", "PBEsol single point with optical matrix elements, in VASP, 3 runs (140 atoms): 1,132 to 1,710 s each on 32 vCPUs (AMD EPYC).", "LDA single point with optical matrix elements, in VASP, 3 runs (140 atoms): 856 to 1,128 s each on 32 vCPUs (AMD EPYC, Intel Xeon)."]}